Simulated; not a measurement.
{"formula": "CaPdIrO6", "space_group": "P-31c", "property": "magnetocrystalline anisotropy and orbital moments", "method": {"name": "r²SCAN with spin–orbit coupling, in the projected form, by second variation", "program": "dft", "known_error": "Our tests hardly cover such a crystal, and so don't give its error. r²SCAN has no unique form for spins that can tilt. On 60 random magnets with small cells, in the DFT code but with older PAW data and coarser k-meshes, the spin–orbit part in its multicollinear form, which we trust less, differed from the projected form's by a median of 21%, and had the other sign for 6. In the projected form, second variation came within 10% of self-consistent runs for 56 of the 58 of those that had both."}, "notes": ["With so heavy an element, second variation can be a third off a self-consistent result.", "With 4d and 5d ions we have set three insulators against measurements, whose sizes are uncertain by a factor of two or three. For SrRu₂O₆ and NaOsO₃ r²SCAN gave the measured easy axis, but a smaller size, by up to about five times, or fifteen with canting left out. For (NH₄)₂ReF₆, with rubidium standing in for its ammonium, it gave about twice the size that a powder's susceptibility suggests, and the other sign.", "The anisotropy is for 0 K, and includes the dipolar energy. We haven't tested the orbital moments against measurements.", "The remaining notes are on the crystal's structure and ground state.", "The magnetic orders were compared without spin–orbit coupling, which is strong on Ir, and can change which is lowest.", "r²SCAN can choose the wrong magnetic order, or give one to a crystal that really has none."], "caution": "The crystal's structure or ground state is in some doubt; see the notes after the results.", "structure": {"cell": {"a": 5.168, "c": 9.963}, "sites": [["Ca", "2b", 0, 0, 0], ["Pd", "2c", "1/3", "2/3", 0.25], ["Ir", "2d", "2/3", "1/3", 0.25], ["O", "12i", 0.0092, 0.3691, 0.6434]], "relaxed_in": "r²SCAN", "starting_structure": "a calculated one from the Alexandria database"}, "values": {"anisotropy_constant_MJ_per_m3": 23.9, "anisotropy_energy_meV_per_magnetic_atom": 17, "easy_axis": "c", "direction_is_clear_of_the_known_error": null, "orbital_moments_μB": {"spins along c": {"Pd": 0.007, "Ir": -0.022, "O": 0.015}, "spins along [1 −1 0]": {"Pd": 0.01, "Ir": -0.001, "O": 0.013}}}, "ground_state": {"method": "r²SCAN", "program": "dft", "energy_above_hull_meV_per_atom": 14, "magnetic_order": "antiferromagnetic"}, "notes_on_the_results": {"notes": ["In the calculated order, spins are parallel out to 5.17 Å, and opposed in all of the Ir–Ir pairs at 5.81 Å and in all at 7.77 Å. The real crystal's pattern can be another.", "These values may be far off, even in sign, since it is an insulator whose Ir has a d orbital of the minority spin that is 54% full.", "Spin–orbit coupling is added to the collinear state by second variation. In r²SCAN the spin moments within atomic spheres are Pd ±0.07, Ir ±1.06, O ±0.20 μB. Without spin–orbit coupling, and on a rough k-mesh, the gap is about 0.8 eV.", "The easy axis comes out as c. Spins at right angles to it, along [1 −1 0], cost 17.16 meV per magnetic atom more, so K = 23.86 MJ/m³, to within about 0.04 from the k-points and their smearing.", "In meV per magnetic atom, the energy along [1 −1 0] less that along c is made of +17.19 from spin–orbit coupling in second variation and −0.03 from the dipolar fields between the atoms (without a sample's shape). Half the change in each element's spin–orbit energy is Ca +0.00, Pd +0.68, Ir +16.24, O +0.30. That splits what two elements cause together equally between them, and would add up to the first part if second order were exact.", "Orbital moments are means over a site's atoms, projected on orthogonalised (Löwdin) atomic orbitals, in second variation, and positive where parallel to the atom's spin.", "The dipolar part is summed over the spin density of the run without spin–orbit coupling. It leaves out each atom's field on itself, taking an atom to be all the points that lie nearest to it.", "In its projected form, r²SCAN sees the spin density only along the direction that is being tested, so a tilt of the spins away from that direction has no exchange field.", "The finest k-mesh has 600 points, with a smearing of 0.05 eV. The directions are compared by their free energies at that smearing. The PAW data and the cutoff, of 627 eV, are the defaults of the DFT code.", "The remaining notes are on the crystal's structure and ground state.", "Without a U, the gap in r²SCAN of a compound with moments on an open d shell can be several times too narrow."]}, "run_times": {"this_property": ["r²SCAN single point (18 atoms, 75 k-points, spin-polarised): 50 s on 4 vCPUs (Intel Xeon).", "NumPy and SciPy, dipolar sum over the spin density: 27 s on 4 vCPUs (Intel Xeon).", "r²SCAN single point with force-theorem magnetic anisotropy, continued from the converged state (18 atoms, 75 k-points, 600-point k-mesh for the non-self-consistent bands, spin-polarised): 7.3 min on 4 vCPUs (Intel Xeon).", "Together these used 35 vCPU-minutes."]}}